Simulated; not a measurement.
{"material": "amorphous Si₂Y₂O₇ on InGaAs₂", "family": "amorphous insulators on silicon, germanium and other cubic channels", "design": {"channel": "InGaAs2", "host": "Y", "guest": "Si", "share": 0.5, "nitrogen": 0}, "what": "one periodic stack of amorphous Si₂Y₂O₇ and InGaAs₂(001), with two interfaces", "formula": "Ga24In24Y26As40O103Si26", "method": "A stack is periodic, with two abrupt interfaces on InGaAs₂(001), and has no native oxide, interlayer, hydrogen or fixed charge. Both of the channel's faces end in Ga and In. The insulator has just enough extra anions to take the electrons of the faces' cut bonds. The channel is an unstrained, ordered cell of eight atoms, and not a random alloy. The insulator was melted and quenched between the faces by the learned potential PET-MAD, with every mass set to 25 u, under restraints that keep the channel whole, its back bonds free of anions, the anions apart and the film unpolarised. Then r²SCAN relaxed it for up to about eight steps at one k-point, with the channel's inner planes held, and lined up the two sides by the potentials at their atoms. The insulator's edges are medians over 6 cells of the glass alone, which PET-MAD quenched and r²SCAN relaxed. They are from PBE0 with 1/ε∞ of exact exchange, in one snapshot of PET-MAD's zero-point and 300 K vibrations. The channel's edges are HSE06's at r²SCAN's lattice, with the valence edge raised as spin–orbit coupling raises r²SCAN's. The code is our DFT code, but for the channel's lattice and spin–orbit shift and the glass's ε∞, which are VASP's.", "check_against_measurements": {"summary": "This method failed its check, against internal photoemission from one group on 12 channels and photoemission from seven groups on silicon. Between channels, a change in the insulator's conduction edge over the channel's valence edge was 0.68 eV off (root mean square), where 0.5 was allowed and predicting no change gives 0.70. A change of insulator was 0.69 eV off for electrons, against 0.64, and 0.87 for holes, against 0.92. Without silica, both were about twice as far off as predicting no change. Against internal photoemission, the conduction edges of insulators other than silica lay 0.5 eV too low on silicon, on average, and 0.5 eV too high on germanium. Barriers for holes were 0.7 eV too high on average, and Al₂O₃'s and HfO₂'s on silicon 0.9 to 2.3 eV too high. Nine of the alloy channels weren't compared, SiGe among them. The channel's gap, which the barrier for electrons subtracts, is unchecked, as are the density, the permittivity and the bonds.", "properties": {}}, "caveats": ["The potential feels no long-range field, and it sets where the ions near the interface end up, and so the interface's dipole. Melting eight pairs again in r²SCAN moved their mean barriers by up to 0.7 eV, and the standard errors leave that out.", "A stack has a gap if r²SCAN gives it over 0.3 eV at its one k-point. The others are averaged in, and the mean is unsound if they are the majority.", "By our own rule, a cell is partly crystallised if its cations' strongest Bragg peak is over half a perfect crystal's. Glassy ones have 0.15 to 0.4 of it, and some lie between.", "The hybrid's gaps of these glasses can miss those of real films by about 2 eV either way. Silica's is 9.9 eV against a measured 8.9 (Afanas'ev and Stesmans, 2000)."], "this_stack": {"electron_barrier_ev": 3.902, "hole_barrier_ev": 2.873, "r2scan_gap_at_one_k_point_ev": 1.526}, "mean_of_all_stacks": {"electron_barrier_ev": 3.57, "hole_barrier_ev": 3.207, "percent_with_a_gap": 100.0}, "partly_crystallised": false, "strongest_bragg_peak_of_the_cations": 0.17, "mean_atom_of_the_channel_faces": {"bonds_to_insulator_anions": 2.062, "bonds_to_insulator_cations": 0.25, "bonds_along_the_face": 0.0, "share_with_under_four_bonds": 0.0}, "largest_force_left_ev_angstrom": 0.191, "quench_ps": 13.8, "structure_from_learned_potential": {"lattice_angstrom": [[11.782, 0.0, 0.0], [0.0, 11.782, 0.0], [0.0, 0.0, 32.086]], "sites_fractional": [["Ga", 0.9906, 0.986, 0.4603], ["In", 0.2765, 0.2794, 0.463], ["Ga", 0.9555, 0.4727, 0.4485], ["In", 0.2703, 0.7629, 0.4655], ["Ga", 0.4587, 0.9784, 0.4574], ["In", 0.7455, 0.2346, 0.4609], ["Ga", 0.4842, 0.5064, 0.4563], ["In", 0.7634, 0.7755, 0.4527], ["As", 0.1135, 0.3701, 0.4161], ["As", 0.3739, 0.1284, 0.4139], ["As", 0.1235, 0.8723, 0.4161], ["As", 0.379, 0.6328, 0.4124], ["As", 0.6127, 0.3712, 0.415], ["As", 0.8868, 0.1206, 0.4136], ["As", 0.6042, 0.8797, 0.4135], ["As", 0.8736, 0.6267, 0.4065], ["Ga", 0.9993, 0.2459, 0.3675], ["In", 0.2461, 0.9982, 0.3672], ["Ga", 0.0046, 0.7517, 0.3673], ["In", 0.2452, 0.4992, 0.3677], ["Ga", 0.5, 0.2492, 0.368], ["In", 0.7489, 0.0014, 0.3672], ["Ga", 0.5004, 0.7499, 0.3663], ["In", 0.7409, 0.491, 0.3655], ["As", 0.1151, 0.125, 0.3213], ["As", 0.385, 0.375, 0.3213], ["As", 0.1151, 0.625, 0.3213], ["As", 0.385, 0.875, 0.3213], ["As", 0.6151, 0.125, 0.3213], ["As", 0.885, 0.375, 0.3213], ["As", 0.6151, 0.625, 0.3213], ["As", 0.885, 0.875, 0.3213], ["Ga", 0.0, 0.0, 0.2754], ["In", 0.25, 0.25, 0.2754], ["Ga", 0.0, 0.5, 0.2754], ["In", 0.25, 0.75, 0.2754], ["Ga", 0.5, 0.0, 0.2754], ["In", 0.75, 0.25, 0.2754], ["Ga", 0.5, 0.5, 0.2754], ["In", 0.75, 0.75, 0.2754], ["As", 0.1151, 0.375, 0.2295], ["As", 0.385, 0.125, 0.2295], ["As", 0.1151, 0.875, 0.2295], ["As", 0.385, 0.625, 0.2295], ["As", 0.6151, 0.375, 0.2295], ["As", 0.885, 0.125, 0.2295], ["As", 0.6151, 0.875, 0.2295], ["As", 0.885, 0.625, 0.2295], ["Ga", 0.0, 0.25, 0.1836], ["In", 0.25, 0.0, 0.1836], ["Ga", 0.0, 0.75, 0.1836], ["In", 0.25, 0.5, 0.1836], ["Ga", 0.5, 0.25, 0.1836], ["In", 0.75, 0.0, 0.1836], ["Ga", 0.5, 0.75, 0.1836], ["In", 0.75, 0.5, 0.1836], ["As", 0.1151, 0.125, 0.1377], ["As", 0.385, 0.375, 0.1377], ["As", 0.1151, 0.625, 0.1377], ["As", 0.385, 0.875, 0.1377], ["As", 0.6151, 0.125, 0.1377], ["As", 0.885, 0.375, 0.1377], ["As", 0.6151, 0.625, 0.1377], ["As", 0.885, 0.875, 0.1377], ["Ga", 0.9998, 0.0069, 0.0922], ["In", 0.2512, 0.2503, 0.0901], ["Ga", 0.001, 0.4952, 0.0897], ["In", 0.2489, 0.75, 0.0923], ["Ga", 0.4996, 0.0044, 0.0944], ["In", 0.7547, 0.2511, 0.0874], ["Ga", 0.5027, 0.4959, 0.0917], ["In", 0.7557, 0.7444, 0.0937], ["As", 0.1129, 0.3682, 0.0415], ["As", 0.4089, 0.1394, 0.0478], ["As", 0.1298, 0.8953, 0.0496], ["As", 0.3725, 0.6081, 0.0494], ["As", 0.629, 0.3933, 0.0389], ["As", 0.9028, 0.1326, 0.0395], ["As", 0.613, 0.8735, 0.0522], ["As", 0.8924, 0.6316, 0.0438], ["Ga", 0.0525, 0.2276, 0.9854], ["In", 0.2658, 0.0242, 0.0046], ["Ga", 0.0183, 0.77, 0.007], ["In", 0.2657, 0.4724, 0.9966], ["Ga", 0.502, 0.2808, 0.9952], ["In", 0.7788, 0.9689, 0.0133], ["Ga", 0.4867, 0.7445, 0.0135], ["In", 0.726, 0.5649, 0.9942], ["Y", 0.2591, 0.7608, 0.8536], ["Si", 0.8769, 0.236, 0.6206], ["O", 0.626, 0.044, 0.5699], ["O", 0.2117, 0.2398, 0.7394], ["O", 0.8281, 0.93, 0.8385], ["O", 0.2651, 0.0006, 0.8324], ["O", 0.6403, 0.5445, 0.7067], ["Y", 0.6428, 0.9176, 0.8301], ["Si", 0.6819, 0.3835, 0.6251], ["O", 0.9286, 0.5453, 0.4996], ["Y", 0.119, 0.1091, 0.5647], ["Si", 0.4711, 0.4845, 0.8639], ["O", 0.0929, 0.8959, 0.6893], ["O", 0.4888, 0.4913, 0.8126], ["Si", 0.1931, 0.5925, 0.5518], ["O", 0.2368, 0.0536, 0.6727], ["Y", 0.2151, 0.4738, 0.8653], ["Si", 0.8546, 0.4414, 0.5233], ["O", 0.7752, 0.2881, 0.872], ["O", 0.1179, 0.8431, 0.8172], ["O", 0.9586, 0.392, 0.7849], ["O", 0.946, 0.8461, 0.5629], ["Si", 0.8694, 0.6517, 0.9073], ["O", 0.9718, 0.3188, 0.6409], ["Y", 0.973, 0.7156, 0.519], ["O", 0.9884, 0.2784, 0.9375], ["Si", 0.6262, 0.1061, 0.525], ["Si", 0.1445, 0.0145, 0.7092], ["O", 0.713, 0.0148, 0.7677], ["Y", 0.379, 0.722, 0.6266], ["O", 0.9334, 0.3999, 0.5601], ["O", 0.8979, 0.851, 0.7579], ["O", 0.2993, 0.0558, 0.5873], ["Si", 0.2413, 0.3341, 0.5608], ["Si", 0.7671, 0.8913, 0.747], ["O", 0.8594, 0.3625, 0.4796], ["O", 0.3719, 0.1983, 0.6478], ["O", 0.226, 0.5983, 0.7174], ["O", 0.1905, 0.5149, 0.9405], ["O", 0.3704, 0.3433, 0.9744], ["O", 0.5963, 0.4775, 0.8845], ["Si", 0.3413, 0.0669, 0.6367], ["O", 0.8416, 0.6619, 0.5904], ["O", 0.1837, 0.1533, 0.9714], ["O", 0.0694, 0.6186, 0.5722], ["O", 0.9691, 0.5984, 0.9359], ["Si", 0.1529, 0.5139, 0.6899], ["O", 0.4122, 0.3541, 0.7448], ["Y", 0.5283, 0.3938, 0.5359], ["O", 0.5116, 0.0525, 0.5044], ["O", 0.377, 0.0221, 0.9489], ["O", 0.0573, 0.5835, 0.6647], ["O", 0.2176, 0.8087, 0.6287], ["O", 0.23, 0.4217, 0.6638], ["O", 0.0135, 0.0428, 0.5127], ["Y", 0.6526, 0.6515, 0.5531], ["Si", 0.1018, 0.8742, 0.6371], ["O", 0.8239, 0.6657, 0.684], ["O", 0.9103, 0.8647, 0.9817], ["O", 0.7012, 0.2214, 0.7294], ["Y", 0.5739, 0.6692, 0.91], ["Y", 0.4105, 0.3763, 0.6433], ["O", 0.5373, 0.5646, 0.5063], ["O", 0.0001, 0.2339, 0.8533], ["O", 0.0501, 0.054, 0.8091], ["Si", 0.1066, 0.6245, 0.9344], ["O", 0.5162, 0.7834, 0.582], ["O", 0.0531, 0.1164, 0.7121], ["O", 0.1969, 0.9762, 0.7538], ["O", 0.9134, 0.8549, 0.4734], ["O", 0.7662, 0.4832, 0.6429], ["O", 0.8515, 0.1751, 0.7906], ["O", 0.5061, 0.8561, 0.9207], ["Y", 0.9775, 0.7381, 0.708], ["O", 0.4765, 0.9763, 0.8142], ["O", 0.1344, 0.6622, 0.887], ["Y", 0.6239, 0.638, 0.7963], ["Si", 0.0478, 0.3056, 0.8926], ["Si", 0.3878, 0.0708, 0.828], ["O", 0.5404, 0.7476, 0.674], ["Y", 0.8635, 0.1081, 0.8616], ["O", 0.2277, 0.2391, 0.5231], ["O", 0.5454, 0.2122, 0.945], ["O", 0.6648, 0.0756, 0.875], ["O", 0.3727, 0.8861, 0.493], ["Si", 0.6859, 0.1855, 0.6797], ["O", 0.6306, 0.2203, 0.8016], ["O", 0.5801, 0.6611, 0.9799], ["O", 0.0717, 0.4245, 0.7185], ["O", 0.6065, 0.0819, 0.6727], ["O", 0.9328, 0.0124, 0.9151], ["O", 0.6237, 0.2426, 0.5173], ["O", 0.4338, 0.9619, 0.6352], ["Si", 0.8797, 0.7902, 0.6028], ["Y", 0.5761, 0.0311, 0.9292], ["O", 0.8693, 0.6223, 0.8579], ["O", 0.4098, 0.6003, 0.8818], ["O", 0.6247, 0.3095, 0.6638], ["O", 0.7276, 0.4765, 0.5366], ["O", 0.7173, 0.48, 0.7951], ["O", 0.7381, 0.9437, 0.9482], ["O", 0.2813, 0.8398, 0.9121], ["Si", 0.5246, 0.6284, 0.6977], ["O", 0.1744, 0.6702, 0.5081], ["Si", 0.963, 0.4771, 0.7459], ["O", 0.4, 0.3722, 0.8768], ["O", 0.573, 0.4367, 0.6024], ["O", 0.1251, 0.71, 0.9731], ["Y", 0.6005, 0.2615, 0.8733], ["O", 0.1696, 0.2714, 0.5977], ["O", 0.9239, 0.1469, 0.5864], ["O", 0.0292, 0.436, 0.876], ["O", 0.7633, 0.2995, 0.5997], ["O", 0.3725, 0.356, 0.5755], ["O", 0.7517, 0.8961, 0.6983], ["O", 0.1935, 0.4543, 0.5425], ["O", 0.9764, 0.609, 0.7572], ["O", 0.8824, 0.792, 0.9055], ["O", 0.368, 0.1754, 0.7951], ["O", 0.4276, 0.1276, 0.8725], ["Si", 0.7269, 0.1525, 0.7736], ["Y", 0.5974, 0.3733, 0.7631], ["Y", 0.9336, 0.7956, 0.8245], ["Y", 0.3302, 0.5327, 0.7674], ["O", 0.8111, 0.1719, 0.6595], ["O", 0.4046, 0.3877, 0.4817], ["Y", 0.6257, 0.9105, 0.6506], ["Y", 0.1414, 0.253, 0.6709], ["O", 0.4836, 0.6346, 0.7459], ["O", 0.7751, 0.878, 0.6075], ["O", 0.3055, 0.623, 0.5774], ["Y", 0.856, 0.4279, 0.8409], ["Si", 0.7719, 0.5444, 0.6895], ["O", 0.3774, 0.8343, 0.9886], ["Si", 0.3116, 0.2818, 0.7701], ["Y", 0.9584, 0.5121, 0.612], ["O", 0.6185, 0.7406, 0.8511], ["O", 0.9819, 0.7939, 0.6379], ["Y", 0.4474, 0.9476, 0.5612], ["O", 0.7442, 0.0744, 0.5006], ["O", 0.254, 0.6071, 0.8185], ["O", 0.8466, 0.4582, 0.7176], ["Y", 0.0364, 0.2162, 0.7793], ["O", 0.1852, 0.2936, 0.8942], ["O", 0.6883, 0.8022, 0.7733], ["O", 0.4402, 0.5587, 0.6666], ["Si", 0.1547, 0.9716, 0.8028], ["Y", 0.8492, 0.0025, 0.5536], ["O", 0.0777, 0.987, 0.6118], ["Si", 0.3801, 0.8821, 0.9407], ["O", 0.7538, 0.6151, 0.9311], ["Y", 0.3285, 0.2173, 0.9228], ["Si", 0.8697, 0.9071, 0.9342], ["O", 0.7585, 0.7357, 0.5138], ["O", 0.2516, 0.3756, 0.8009]]}, "structure_after_r2scan": {"lattice_angstrom": [[11.782, 0.0, 0.0], [0.0, 11.782, 0.0], [0.0, 0.0, 32.086]], "sites_fractional": [["Ga", 0.9842, 0.9881, 0.4607], ["In", 0.2712, 0.2785, 0.4635], ["Ga", 0.9476, 0.4662, 0.4503], ["In", 0.2647, 0.7607, 0.4645], ["Ga", 0.4549, 0.9751, 0.4563], ["In", 0.7391, 0.2314, 0.4649], ["Ga", 0.4787, 0.5041, 0.4567], ["In", 0.7582, 0.7728, 0.4507], ["As", 0.1076, 0.3672, 0.4169], ["As", 0.3727, 0.129, 0.4144], ["As", 0.1191, 0.8731, 0.4162], ["As", 0.3764, 0.6314, 0.412], ["As", 0.6106, 0.3692, 0.4166], ["As", 0.881, 0.1231, 0.4147], ["As", 0.5996, 0.8774, 0.4121], ["As", 0.8749, 0.6235, 0.4068], ["Ga", 0.9961, 0.2444, 0.3676], ["In", 0.2457, 0.9974, 0.3676], ["Ga", 0.0039, 0.751, 0.3673], ["In", 0.2418, 0.496, 0.3685], ["Ga", 0.4994, 0.2486, 0.3685], ["In", 0.7475, 0.0004, 0.3676], ["Ga", 0.4974, 0.7472, 0.3657], ["In", 0.7393, 0.489, 0.3664], ["As", 0.1151, 0.125, 0.3213], ["As", 0.385, 0.375, 0.3213], ["As", 0.1151, 0.625, 0.3213], ["As", 0.385, 0.875, 0.3213], ["As", 0.6151, 0.125, 0.3213], ["As", 0.885, 0.375, 0.3213], ["As", 0.6151, 0.625, 0.3213], ["As", 0.885, 0.875, 0.3213], ["Ga", 0.0, 0.0, 0.2754], ["In", 0.25, 0.25, 0.2754], ["Ga", 0.0, 0.5, 0.2754], ["In", 0.25, 0.75, 0.2754], ["Ga", 0.5, 0.0, 0.2754], ["In", 0.75, 0.25, 0.2754], ["Ga", 0.5, 0.5, 0.2754], ["In", 0.75, 0.75, 0.2754], ["As", 0.1151, 0.375, 0.2295], ["As", 0.385, 0.125, 0.2295], ["As", 0.1151, 0.875, 0.2295], ["As", 0.385, 0.625, 0.2295], ["As", 0.6151, 0.375, 0.2295], ["As", 0.885, 0.125, 0.2295], ["As", 0.6151, 0.875, 0.2295], ["As", 0.885, 0.625, 0.2295], ["Ga", 0.0, 0.25, 0.1836], ["In", 0.25, 0.0, 0.1836], ["Ga", 0.0, 0.75, 0.1836], ["In", 0.25, 0.5, 0.1836], ["Ga", 0.5, 0.25, 0.1836], ["In", 0.75, 0.0, 0.1836], ["Ga", 0.5, 0.75, 0.1836], ["In", 0.75, 0.5, 0.1836], ["As", 0.1151, 0.125, 0.1377], ["As", 0.385, 0.375, 0.1377], ["As", 0.1151, 0.625, 0.1377], ["As", 0.385, 0.875, 0.1377], ["As", 0.6151, 0.125, 0.1377], ["As", 0.885, 0.375, 0.1377], ["As", 0.6151, 0.625, 0.1377], ["As", 0.885, 0.875, 0.1377], ["Ga", 0.0015, 0.0049, 0.0922], ["In", 0.2504, 0.2509, 0.09], ["Ga", 0.0012, 0.4944, 0.0893], ["In", 0.2521, 0.7461, 0.0924], ["Ga", 0.5009, 0.0017, 0.0939], ["In", 0.7557, 0.2496, 0.0877], ["Ga", 0.5055, 0.491, 0.0915], ["In", 0.7549, 0.7441, 0.093], ["As", 0.112, 0.3658, 0.0405], ["As", 0.4046, 0.1348, 0.0478], ["As", 0.1306, 0.8899, 0.0501], ["As", 0.3698, 0.5973, 0.0502], ["As", 0.6266, 0.3841, 0.0386], ["As", 0.9065, 0.1336, 0.0406], ["As", 0.6074, 0.8683, 0.0503], ["As", 0.8906, 0.6269, 0.0432], ["Ga", 0.0565, 0.223, 0.9841], ["In", 0.2625, 0.0175, 0.0041], ["Ga", 0.0158, 0.7672, 0.0079], ["In", 0.2672, 0.4652, 0.994], ["Ga", 0.4982, 0.2682, 0.9943], ["In", 0.7776, 0.971, 0.0169], ["Ga", 0.4844, 0.7303, 0.0131], ["In", 0.7232, 0.5548, 0.9946], ["Y", 0.2368, 0.7675, 0.8498], ["Si", 0.8723, 0.245, 0.622], ["O", 0.6018, 0.0457, 0.5738], ["O", 0.2001, 0.2389, 0.7428], ["O", 0.8309, 0.9118, 0.8367], ["O", 0.2623, 0.9674, 0.8248], ["O", 0.6392, 0.5645, 0.709], ["Y", 0.6423, 0.9008, 0.8308], ["Si", 0.6723, 0.3807, 0.628], ["O", 0.9188, 0.5431, 0.5004], ["Y", 0.1152, 0.1176, 0.5641], ["Si", 0.4813, 0.4512, 0.8628], ["O", 0.0773, 0.8998, 0.6829], ["O", 0.4861, 0.4739, 0.8116], ["Si", 0.1803, 0.5964, 0.5522], ["O", 0.2193, 0.0606, 0.6683], ["Y", 0.2129, 0.4801, 0.8665], ["Si", 0.8448, 0.4423, 0.5256], ["O", 0.7813, 0.2655, 0.8716], ["O", 0.0987, 0.8301, 0.8078], ["O", 0.9461, 0.388, 0.7873], ["O", 0.927, 0.8353, 0.56], ["Si", 0.858, 0.6443, 0.908], ["O", 0.9619, 0.3302, 0.6439], ["Y", 0.9674, 0.7162, 0.5144], ["O", 0.9936, 0.2713, 0.9361], ["Si", 0.6197, 0.1025, 0.5286], ["Si", 0.1294, 0.0149, 0.7045], ["O", 0.7099, 0.9959, 0.7673], ["Y", 0.3677, 0.7272, 0.6265], ["O", 0.9203, 0.4083, 0.5643], ["O", 0.8988, 0.8505, 0.7487], ["O", 0.2896, 0.0585, 0.5857], ["Si", 0.2323, 0.341, 0.5618], ["Si", 0.7624, 0.875, 0.7446], ["O", 0.8549, 0.3572, 0.4832], ["O", 0.372, 0.194, 0.6472], ["O", 0.209, 0.5994, 0.7238], ["O", 0.1843, 0.5166, 0.9403], ["O", 0.3721, 0.3368, 0.9715], ["O", 0.6113, 0.4622, 0.8791], ["Si", 0.3315, 0.0673, 0.6351], ["O", 0.8141, 0.6619, 0.5926], ["O", 0.1859, 0.1466, 0.9701], ["O", 0.0553, 0.6244, 0.5712], ["O", 0.9615, 0.591, 0.9351], ["Si", 0.1471, 0.5118, 0.6938], ["O", 0.4072, 0.3398, 0.7467], ["Y", 0.5198, 0.393, 0.5374], ["O", 0.5168, 0.04, 0.5033], ["O", 0.3745, 0.0, 0.9514], ["O", 0.0656, 0.5828, 0.6634], ["O", 0.2054, 0.8144, 0.6242], ["O", 0.2282, 0.4179, 0.6709], ["O", 0.0112, 0.043, 0.5133], ["Y", 0.6429, 0.6527, 0.5514], ["Si", 0.0854, 0.8726, 0.6312], ["O", 0.8397, 0.6547, 0.6813], ["O", 0.9079, 0.8665, 0.9858], ["O", 0.7001, 0.2054, 0.7306], ["Y", 0.5642, 0.6451, 0.9092], ["Y", 0.4026, 0.3734, 0.6451], ["O", 0.525, 0.5639, 0.5071], ["O", 0.0113, 0.218, 0.8536], ["O", 0.0517, 0.048, 0.8074], ["Si", 0.0973, 0.6233, 0.9331], ["O", 0.507, 0.7858, 0.5823], ["O", 0.0415, 0.1181, 0.7103], ["O", 0.1852, 0.9678, 0.7473], ["O", 0.9077, 0.855, 0.4703], ["O", 0.7527, 0.4828, 0.6451], ["O", 0.85, 0.1567, 0.7905], ["O", 0.5043, 0.8346, 0.9232], ["Y", 0.9908, 0.7301, 0.706], ["O", 0.4799, 0.9654, 0.8097], ["O", 0.1233, 0.6571, 0.8849], ["Y", 0.6188, 0.621, 0.7962], ["Si", 0.0528, 0.2997, 0.8911], ["Si", 0.3828, 0.0483, 0.8258], ["O", 0.5185, 0.7489, 0.6736], ["Y", 0.8737, 0.0878, 0.8604], ["O", 0.2203, 0.245, 0.5242], ["O", 0.5414, 0.1913, 0.9456], ["O", 0.6632, 0.0497, 0.8763], ["O", 0.3653, 0.8857, 0.4918], ["Si", 0.6848, 0.1807, 0.6802], ["O", 0.6288, 0.1975, 0.8024], ["O", 0.5759, 0.6453, 0.9796], ["O", 0.0573, 0.4274, 0.7204], ["O", 0.6052, 0.0787, 0.671], ["O", 0.9319, 0.998, 0.916], ["O", 0.6094, 0.2382, 0.519], ["O", 0.417, 0.957, 0.6348], ["Si", 0.8635, 0.7873, 0.6016], ["Y", 0.5703, 0.0096, 0.931], ["O", 0.8574, 0.6178, 0.8583], ["O", 0.4073, 0.5487, 0.8867], ["O", 0.6227, 0.3072, 0.6681], ["O", 0.7152, 0.474, 0.5364], ["O", 0.7107, 0.4616, 0.7947], ["O", 0.7357, 0.9451, 0.9528], ["O", 0.2821, 0.8255, 0.9091], ["Si", 0.515, 0.6318, 0.6993], ["O", 0.1664, 0.672, 0.5077], ["Si", 0.9479, 0.4749, 0.7489], ["O", 0.4342, 0.3258, 0.8738], ["O", 0.562, 0.428, 0.6048], ["O", 0.1149, 0.7147, 0.9698], ["Y", 0.6078, 0.2315, 0.8742], ["O", 0.163, 0.2788, 0.5996], ["O", 0.9278, 0.1616, 0.5879], ["O", 0.0253, 0.4273, 0.8739], ["O", 0.7541, 0.2995, 0.6015], ["O", 0.3624, 0.3633, 0.5768], ["O", 0.7188, 0.8718, 0.6987], ["O", 0.1815, 0.4586, 0.5426], ["O", 0.9599, 0.6088, 0.7601], ["O", 0.8589, 0.7821, 0.912], ["O", 0.3536, 0.161, 0.7971], ["O", 0.4136, 0.0909, 0.8729], ["Si", 0.7256, 0.1331, 0.7738], ["Y", 0.5915, 0.3504, 0.7652], ["Y", 0.9148, 0.7701, 0.8137], ["Y", 0.3301, 0.5266, 0.7686], ["O", 0.8105, 0.1725, 0.66], ["O", 0.3987, 0.386, 0.4819], ["Y", 0.6097, 0.9096, 0.6478], ["Y", 0.1271, 0.2581, 0.6723], ["O", 0.4757, 0.6381, 0.748], ["O", 0.7708, 0.8864, 0.6087], ["O", 0.2919, 0.6255, 0.5785], ["Y", 0.8407, 0.4206, 0.8445], ["Si", 0.7669, 0.546, 0.6907], ["O", 0.3668, 0.8054, 0.9875], ["Si", 0.3046, 0.2737, 0.773], ["Y", 0.945, 0.5258, 0.6147], ["O", 0.6009, 0.7248, 0.8504], ["O", 0.9724, 0.7847, 0.6345], ["Y", 0.4356, 0.9464, 0.5596], ["O", 0.7454, 0.0775, 0.5086], ["O", 0.2672, 0.6105, 0.8204], ["O", 0.8336, 0.456, 0.7199], ["Y", 0.0308, 0.2139, 0.7808], ["O", 0.1918, 0.2982, 0.8946], ["O", 0.7126, 0.7788, 0.7775], ["O", 0.4337, 0.5518, 0.6708], ["Si", 0.1451, 0.9576, 0.7961], ["Y", 0.8605, 0.0081, 0.5586], ["O", 0.0521, 0.9804, 0.604], ["Si", 0.376, 0.8609, 0.9411], ["O", 0.7457, 0.593, 0.9306], ["Y", 0.3315, 0.2046, 0.9199], ["Si", 0.8637, 0.9002, 0.9379], ["O", 0.7521, 0.728, 0.511], ["O", 0.2532, 0.3726, 0.8041]]}, "definitions": "The barrier for holes is the channel's valence edge less the insulator's, and that for electrons is the insulator's conduction edge less the channel's. By our own rule, the glass's valence edge passes over one filled level for every 20 anions, which in oxides usually puts it 0.2 to 0.7 eV under the highest, and with nitrogen can put it further. Its conduction edge passes over up to as many empty levels that are spread over fewer than ten atoms.", "run_times": ["r²SCAN and HSE06 on the channel's crystal in our DFT code (8 atoms): 279 s on 16 vCPUs (AMD EPYC).", "melt, quench and vibrations of the glass with PET-MAD, 6 runs (110 atoms): 1,613 to 2,934 s each on 4 vCPUs (AMD EPYC).", "r²SCAN relaxation of the glass in our DFT code, 6 runs (110 atoms): 93 to 789 s each on 16 vCPUs (AMD EPYC, Intel Xeon).", "levels of the glass in our DFT code, once with HSE06 and twice with dielectric-dependent PBE0, 6 runs (110 atoms): 239 to 396 s each on 16 vCPUs (AMD EPYC, Intel Xeon).", "melt and quench of the insulator on the channel with PET-MAD, 10 runs (243 atoms): 724 to 1,472 s each on 16 vCPUs (AMD EPYC, Intel Xeon).", "r²SCAN relaxation of the stack in our DFT code, 10 runs (243 atoms): 233 to 810 s each on 16 vCPUs (AMD EPYC, Intel Xeon)."]}